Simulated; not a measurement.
{"formula": "(C4H10O2N)Cl·H2O", "space_group": "P1", "property": "orbital make-up of the electronic states", "method": {"name": "r²SCAN+rVV10, with Löwdin's projections of the states", "program": "our DFT code", "known_error": "In our tests on 61 crystals, our DFT code and VASP agreed within 0.05 eV on a centre and 1 point on a share nine times in ten, but another choice of orbitals often changes a share by 10 to 60% of itself, and typically moves a centre by 0.1 eV, or by 0.3 for an early metal's d and 0.7 for a metal's p."}, "notes": ["Our DFT code projects the states on free atoms' orbitals, made orthogonal by Löwdin's method, and our own script averages over energy, so counts and shares are approximate.", "A shell's centre is the mean energy of the middle 80% of its filled states, over all its element's atoms, and its marks are the means around their 10% and 90% points. Its count includes its share of the bonds, so a formally empty shell has one too.", "What a shell has below the lowest energy that is counted, as in the 2s bands of N, O and F, is left out, so its count can be short.", "Energies are from the valence-band top, and states are counted down to −12 eV. A shell may have gaps between its marks, so its centre is a mean and needn't be a level. Weight in a distant band can pull a mark far out, and the centre too.", "The shares of the highest filled and the lowest empty state are means over any states that are degenerate with them. Those within 0.3 eV can differ, since a flatter band nearby can outweigh that state.", "The rest of the states lies in shells that aren't named, such as most elements' outer s, or in no orbital, as between the atoms.", "The remaining notes are on the crystal's structure and ground state.", "In a crystal of molecules, the gap in r²SCAN+rVV10 was typically 35 to 45% narrower than by G₀W₀ in our tests."], "values": {"filled_shells": {"C 2p": {"electrons_per_atom": 2.7, "centre_eV": -4.49, "lower_mark_eV": -8.1, "upper_mark_eV": -2.2}, "H 1s": {"electrons_per_atom": 0.6, "centre_eV": -5.04, "lower_mark_eV": -8.9, "upper_mark_eV": -2.3}, "O 2p": {"electrons_per_atom": 4.6, "centre_eV": -3.26, "lower_mark_eV": -7.0, "upper_mark_eV": -0.6}, "N 2p": {"electrons_per_atom": 3.9, "centre_eV": -6.82, "lower_mark_eV": -8.6, "upper_mark_eV": -3.4}, "Cl 3p": {"electrons_per_atom": 5.7, "centre_eV": -0.26, "lower_mark_eV": -0.9, "upper_mark_eV": 0.0}}, "shares_within_0.3_eV_of_the_valence_band_top_percent": {"Cl 3p": 80, "O 2p": 12, "C 2p": 3, "H 1s": 2, "N 2p": 1, "the rest": 1}, "shares_within_0.3_eV_of_the_conduction_band_bottom_percent": {"C 2p": 53, "O 2p": 33, "H 1s": 6, "N 2p": 1, "the rest": 7}, "shares_of_the_highest_filled_state_percent": {"Cl 3p": 81, "O 2p": 12, "C 2p": 4, "H 1s": 2, "N 2p": 1, "the rest": 1}, "shares_of_the_lowest_empty_state_percent": {"C 2p": 52, "O 2p": 33, "H 1s": 6, "N 2p": 1, "the rest": 8}}, "structure": {"cell": {"a": 4.874, "b": 5.87, "c": 6.591, "alpha": 104.25, "beta": 92.43, "gamma": 95.29}, "sites": [["C", "1a", 0, 0, 0], ["C", "1a", 0.0424, 0.8897, 0.7714], ["C", "1a", 0.2434, 0.9758, 0.1403], ["C", "1a", 0.4457, 0.7383, 0.3303], ["H", "1a", 0.0592, 0.7019, 0.7487], ["H", "1a", 0.1346, 0.3302, 0.5545], ["H", "1a", 0.154, 0.3374, 0.9861], ["H", "1a", 0.2301, 0.9736, 0.7248], ["H", "1a", 0.3689, 0.6057, 0.409], ["H", "1a", 0.5236, 0.9034, 0.4422], ["H", "1a", 0.6062, 0.6734, 0.2276], ["H", "1a", 0.8139, 0.3292, 0.5386], ["H", "1a", 0.8077, 0.2918, 0.9542], ["H", "1a", 0.8106, 0.9222, 0.0483], ["H", "1a", 0.8668, 0.9117, 0.6725], ["H", "1a", 0.9667, 0.3257, 0.1957], ["O", "1a", 0.2124, 0.7777, 0.2042], ["O", "1a", 0.4444, 0.1206, 0.1841], ["O", "1a", 0.9726, 0.2942, 0.4554], ["N", "1a", 0.9802, 0.258, 0.0355], ["Cl", "1a", 0.5035, 0.4241, 0.7776]], "relaxed_in": "r²SCAN+rVV10", "starting_structure": "a measured one from the Crystallography Open Database"}, "ground_state": {"method": "r²SCAN+rVV10", "program": "our DFT code", "energy_above_hull_meV_per_atom": 123, "magnetic_order": "none"}, "notes_on_the_results": {"notes": ["The remaining notes are on the crystal's structure and ground state.", "Its volume ends 6% smaller than in the measured structure from which it began. The calculation leaves out thermal and zero-point expansion."]}, "run_times": {"this_property": ["Our DFT code, r²SCAN+rVV10 single point with density of states (21 atoms, 100 k-points, 1,080-point k-mesh for the density of states): 53 s on 16 vCPUs (Intel Xeon)."]}}